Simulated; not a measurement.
{"formula": "ScAu6Zn6", "space_group": "Immm", "property": "Mössbauer parameters", "of": {"nucleus": "197Au"}, "method": {"name": "r²SCAN", "program": "dft", "known_error": "Those of linear gold(I) were 11 to 38% too small, and those of square-planar gold(III) up to 1.9 mm/s off, most of all where the measured one is near zero."}, "notes": ["Spin–orbit coupling is left out, which can move the gradients at and beside Au. In our tests it moved some heavy elements' by next to nothing, and Bi's in Bi₂Se₃ by over half.", "The line was fitted to shifts from −1.47 to +2.45 mm/s, so one outside that range may be further off."], "caution": "Some of these results are doubtful; see the notes after them.", "values": {"sites": {"Au1": {"isomer_shift_mm_per_s": null, "quadrupole_splitting_mm_per_s": 0.82, "Vzz_1e21_V_per_m2": 7.62, "asymmetry": 0.33, "Vzz_axis": "along b (along its bonds to Au and Sc)"}, "Au2": {"isomer_shift_mm_per_s": null, "quadrupole_splitting_mm_per_s": 0.68, "Vzz_1e21_V_per_m2": 5.87, "asymmetry": 0.75, "Vzz_axis": "along a"}, "Au3": {"isomer_shift_mm_per_s": null, "quadrupole_splitting_mm_per_s": -1.12, "Vzz_1e21_V_per_m2": -9.98, "asymmetry": 0.61, "Vzz_axis": "along b"}}}, "structure": {"cell": {"a": 5.175, "b": 8.903, "c": 9.185}, "sites": [["Sc", "2a", 0, 0, 0], ["Au", "4g", 0, 0.3306, 0], ["Au", "4i", 0, 0, 0.3336], ["Au", "4j", 0.5, 0, 0.1667], ["Zn", "4h", 0, 0.2546, 0.5], ["Zn", "8k", 0.25, 0.25, 0.25]], "relaxed_in": "r²SCAN", "starting_structure": "a calculated one from the Alexandria database"}, "ground_state": {"method": "r²SCAN", "program": "dft", "energy_above_hull_meV_per_atom": 14, "magnetic_order": "none"}, "notes_on_the_results": {"notes": ["The parameters are for atoms at rest. Velocities are for the γ ray of 77.3 keV. The splitting has the sign of eQVzz, for the ground level's tabulated quadrupole moment Q of +547 mb (Stone, IAEA, INDC(NDS)-0833, 2021). A site's number counts its element's sites in the structure's order.", "At Au1 the isomer shift comes out as +3.22 mm/s.", "At Au1, a coarser mesh of k-points changes the quadrupole splitting by 0.05 mm/s.", "At Au2 the isomer shift comes out as +2.07 mm/s.", "At Au2, a coarser mesh of k-points changes the quadrupole splitting by 0.05 mm/s.", "At Au3 the isomer shift comes out as +2.91 mm/s.", "By Löwdin's projections in the DFT code, Au1's d orbitals hold 9.77 electrons, and dxy + dx²−y² − (dxz + dyz)/2 − dz² is +0.01, with z along the axis of Vzz; Au2's d orbitals hold 9.77 electrons, and dxy + dx²−y² − (dxz + dyz)/2 − dz² is −0.03, with z along the axis of Vzz; Au3's d orbitals hold 9.74 electrons, and dxy + dx²−y² − (dxz + dyz)/2 − dz² is +0.02, with z along the axis of Vzz. These counts move charge from anions to cations, so they compare only between sites with like neighbours, and to about 0.03 electron. A positive imbalance makes Vzz more positive, but uneven p orbitals, which aren't counted, often outweigh it.", "The isomer shift is against a source in Pt, from the density at the nucleus by a straight line that is fitted to the measured shifts of 12 sites. It misses those by nearly a fifth of their range, so the shift isn't given as a value."]}, "run_times": {"this_property": ["r²SCAN single point with electric field gradients (13 atoms, 1,008 k-points): 3.3 min on 4 vCPUs (Intel Xeon).", "r²SCAN single point with electric field gradients on a coarser k-mesh as a check (13 atoms, 500 k-points): 38 s on 4 vCPUs (Intel Xeon).", "r²SCAN single point (13 atoms, 500 k-points): 35 s on 16 vCPUs (Intel Xeon).", "Together these used 25 vCPU-minutes."]}}